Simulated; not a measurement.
{"formula": "NiSnTaO6", "space_group": "P4_2nm", "property": "relaxed structure and formation energy", "method": {"name": "r²SCAN+U (U = 2.4 eV on Ni)", "program": "dft", "known_error": "On oxides and halides with a U in our tests, it missed measured formation enthalpies by 0.03 eV per atom and volumes by 1% on average. Its competing phases and elements may have used one too. Put on one zero, their energies agreed within 0.13 meV per atom in nine of ten, but about one magnetic run in fifty ended in another state."}, "notes": ["A learned potential took the relaxation's first steps, and DFT finished it. No distortion of lower symmetry was looked for, except any that an order of spins or orbitals brings, so the crystal may be unstable against one.", "The values with spin–orbit coupling rest on a further run, with no atom moved and the spins started along c. All the others leave it out.", "The hull is built from a list of measured and predicted phases of these elements, in the same method. Most of those were relaxed by a learned potential and then loosely by DFT, which in a few left the potential's cell as it was.", "The energies of the metals with a U, and of O₂, F₂ and Cl₂, each have a shift that is fitted to measured formation enthalpies.", "A label such as O1 counts that element's sites, in the structure's order.", "Our list of phases has no other structure of this formula, so none was compared.", "In our tests on oxides, the gap in r²SCAN with a U missed measured ones by 0.5 eV on average, and was about as often too wide as too narrow.", "r²SCAN+U can choose the wrong magnetic order, or give one to a crystal that really has none."], "caution": "Some of these results are doubtful; see the notes after them.", "values": {"formation_energy_eV_per_atom": -2.087, "energy_above_hull_meV_per_atom": 105, "band_gap_eV": 0.26, "gap_is_direct": false, "least_direct_gap_eV": 0.3, "density_g_per_cm3": 7.49, "volume_Å3_per_atom": 11.19, "magnetic_order": "ferromagnetic", "kind_of_order_is_decided_in_this_method": true, "net_moment_μB_per_formula_unit": 1.0, "formation_energy_with_spin_orbit_eV_per_atom": -2.083, "band_gap_with_spin_orbit_eV": 0.26, "dimensions_of_bonding": 3, "is_polar": true, "nearest_neighbours_Å": {"Ta–O": 1.94, "Ni–O": 1.95, "Sn–O": 2.04}, "neighbours": {"Ni": "6 O (4 at 1.95 and 2 at 2.02 Å) [NiO₆ octahedron, angles 80 to 98°]", "Sn": "6 O (2 at 2.04, 2 at 2.05 and 2 at 2.08 Å) [SnO₆ octahedron, angles 79 to 101°]", "Ta": "6 O (2 at 1.94, 2 at 1.99 and 2 at 2.03 Å) [TaO₆ octahedron, angles 78 to 99°]", "O1": "1 Ni at 1.95 Å, 1 Ta at 1.99 Å and 1 Sn at 2.08 Å", "O2": "1 Ni at 1.95 Å, 1 Ta at 2.03 Å and 1 Sn at 2.04 Å", "O3": "1 Ta at 1.94 Å, 1 Ni at 2.02 Å and 1 Sn at 2.05 Å"}, "shortest_distances_of_other_pairs_Å": {"Sn–Ta": 3.02, "Ni–Sn": 3.03, "Ni–Ta": 3.05}, "lowest_mixture_of_other_formulas": [{"formula": "NiTa2O6", "space_group": "P4_2/mnm", "share_of_atoms": 0.5, "formation_energy_eV_per_atom": -2.794, "structure_is_from": "the Materials Project"}, {"formula": "SnO2", "space_group": "P4_2/mnm", "share_of_atoms": 0.333, "formation_energy_eV_per_atom": -1.968, "structure_is_from": "the Materials Project"}, {"formula": "Ni7O8", "space_group": "Fm-3m", "share_of_atoms": 0.119, "formation_energy_eV_per_atom": -1.166, "structure_is_from": "our own calculations"}, {"formula": "O2", "share_of_atoms": 0.048}], "energy_above_that_mixture_meV_per_atom": 105}, "structure": {"cell": {"a": 4.704, "c": 9.103}, "sites": [["Ni", "2a", 0, 0, 0], ["Sn", "2a", 0, 0, 0.3329], ["Ta", "2a", 0, 0, 0.6646], ["O", "4c", 0.1877, 0.1877, 0.8354], ["O", "4c", 0.1951, 0.1951, 0.1599], ["O", "4c", 0.1965, 0.1965, 0.5067]], "relaxed_in": "r²SCAN+U (U = 2.4 eV on Ni)", "before_relaxation": {"source": "a calculated one from the Alexandria database", "space_group": "P4_2nm", "cell": {"a": 4.723, "c": 9.349}, "sites": [["Ni", "2a", 0, 0, 0], ["Sn", "2a", 0, 0, 0.3311], ["Ta", "2a", 0, 0, 0.6673], ["O", "4c", 0.1904, 0.1904, 0.8294], ["O", "4c", 0.1993, 0.1993, 0.161], ["O", "4c", 0.2012, 0.2012, 0.5051]]}}, "notes_on_the_results": {"notes": ["Through its 6 O, Ni shares edges with 1 Sn and 1 Ta, and corners with 4 Sn and 4 Ta. Through its 6 O, Sn shares edges with 1 Ni and 1 Ta, and corners with 4 Ni and 4 Ta. Through its 6 O, Ta shares edges with 1 Ni and 1 Sn, and corners with 4 Ni and 4 Sn.", "The formation energy is relative to Ni's fitted energy, grey Sn, bcc Ta and O₂'s fitted energy.", "Occupations of the d shells' natural orbitals, out of 1 for each spin, with U = 2.4 eV on Ni: Ni, majority 1.00 × 3, 0.98, 0.67 and minority 1.00 × 3, 0.28, 0.20.", "The electrons with a U may settle in several states, and this is the lowest that a search found in this cell.", "The band gap is indirect, from a point near k = (0.5, 0.03, 0.5) to a point near k = (0.18, 0.16, 0.5). Both edges of the gap belong to the majority spin. The least direct gap within one spin lies at a point near k = (0.5, 0.06, 0.5). Here k is in the reciprocal axes of the conventional cell.", "Spin–orbit coupling changes the gap by at most a third, and on average narrows the direct gaps by under a third of the least one, so the bands are taken not to be inverted by it."]}, "run_times": {"relaxation_and_ground_state": ["The learned potential PET-OMat, first guess at the structure, which DFT may not use (18 atoms): 12 s on 4 vCPUs (AMD EPYC).", "r²SCAN+U single point, 14 runs (18 atoms): from 13 s (32 k-points, spin-polarised, light settings) to 60 s (192 k-points, spin-polarised) on 4 vCPUs (AMD EPYC), summing to 8.0 min.", "r²SCAN+U single point, 8 runs (spin-polarised): from 23 s (18 atoms, 256 k-points) to 66 s (36 atoms, 100 k-points) on 16 vCPUs (AMD EPYC), summing to 4.7 min.", "r²SCAN+U search for the lowest filling of the orbitals, 3 runs (18 atoms, 18 k-points, spin-polarised, light settings): 17 to 66 s each on 4 vCPUs (AMD EPYC), summing to 2.4 min.", "r²SCAN+U relaxation, 2 runs (spin-polarised): 49 s (18 atoms, 192 k-points, 10 steps) and 52 s (36 atoms, 54 k-points, 5 steps) on 16 vCPUs (AMD EPYC).", "r²SCAN+U single point with band energies, 3 runs (18 atoms, 200 k-points, spin-polarised): from 23 s (bands at 24 k-points) to 27 s (bands at 68 k-points) on 16 vCPUs (AMD EPYC), summing to 74 s.", "r²SCAN+U single point with band energies (18 atoms, 64 k-points, bands at 21 k-points, spin-polarised): 42 s on 4 vCPUs (AMD EPYC).", "r²SCAN+U+SOC single point with band energies, 2 runs (18 atoms, 64 k-points): 81 s (bands at 21 k-points) and 5.6 min (with a search for the band edges over many further k-points) on 16 vCPUs (AMD EPYC).", "Together these used 4.6 vCPU-hours."]}}